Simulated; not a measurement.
{"formula": "CsTl2LaI6", "space_group": "R3", "property": "relaxed structure and formation energy", "method": {"name": "r²SCAN+rVV10", "program": "our DFT code"}, "notes": ["A learned potential took the relaxation's first steps, and DFT finished it. No distortion of lower symmetry was looked for, except any that an order of spins or orbitals brings, so the crystal may be unstable against one.", "The values with spin–orbit coupling rest on a further run, with no atom moved. All the others leave it out. In our tests on six compounds, our DFT code and VASP differed by 0.01 eV per atom on average in the coupling's effect on the formation energy.", "The hull is built from a list of measured and predicted phases of these elements, in the same method. Most of those were relaxed by a learned potential and then loosely by DFT, which in a few left the potential's cell as it was.", "Without spin–orbit coupling, which lowers free atoms of Tl, Pb, Bi and Po, the cohesive energy is too high.", "A label such as Tl1 counts that element's sites, in the structure's order.", "Our list of phases has no other structure of this formula, so none was compared.", "Without spin–orbit coupling, the gap in r²SCAN+rVV10 of a halide of Tl or Pb is typically about 10% too narrow.", "With spin–orbit coupling a gap in r²SCAN+rVV10 is usually too narrow, so it needn't be nearer the real one than the gap without."], "structure": {"cell": {"a": 8.744, "c": 22.509}, "sites": [["Cs", "3a", 0, 0, 0], ["Tl", "3a", 0, 0, 0.2015], ["Tl", "3a", 0, 0, 0.727], ["La", "3a", 0, 0, 0.5275], ["I", "9b", 0.047, 0.3531, 0.1158], ["I", "9b", 0.087, 0.7275, 0.2845]], "relaxed_in": "r²SCAN+rVV10", "before_relaxation": {"source": "a calculated one from the Alexandria database", "space_group": "R3", "cell": {"a": 8.861, "c": 23.678}, "sites": [["Cs", "3a", 0, 0, 0], ["Tl", "3a", 0, 0, 0.1953], ["Tl", "3a", 0, 0, 0.711], ["La", "3a", 0, 0, 0.5171], ["I", "9b", 0.0383, 0.356, 0.1117], ["I", "9b", 0.0784, 0.7099, 0.27]]}}, "values": {"formation_energy_eV_per_atom": -1.302, "energy_above_hull_meV_per_atom": 76, "cohesive_energy_eV_per_atom": 3.15, "band_gap_eV": 3.01, "gap_is_direct": false, "least_direct_gap_eV": 3.03, "density_g_per_cm3": 4.82, "volume_Å3_per_atom": 49.69, "magnetic_order": "none", "formation_energy_with_spin_orbit_eV_per_atom": -1.259, "band_gap_with_spin_orbit_eV": 2.8, "least_direct_gap_with_spin_orbit_eV": 2.86, "dimensions_of_bonding": 3, "is_polar": true, "nearest_neighbours_Å": {"La–I": 3.17, "Tl–I": 3.4, "Cs–I": 3.73}, "neighbours": {"Cs": "6 I (3 at 3.73 and 3 at 3.90 Å) [CsI₆ octahedron, angles 78 to 112°]", "Tl1": "6 I (3 at 3.40 and 3 at 3.49 Å) [TlI₆ octahedron, angles 77 to 101°]", "Tl2": "6 I at 3.48 Å [TlI₆ octahedron, angles 76 to 108°]", "La": "6 I (3 at 3.17 and 3 at 3.19 Å) [LaI₆ octahedron, angles 84 to 101°]", "I1": "1 La at 3.17 Å, 2 Tl at 3.48 and 3.49 Å and 1 Cs at 3.90 Å", "I2": "1 La at 3.19 Å, 2 Tl at 3.40 and 3.48 Å and 1 Cs at 3.73 Å"}, "lowest_mixture_of_other_formulas": [{"formula": "Tl2LaI5", "space_group": "Pnma", "share_of_atoms": 0.8, "formation_energy_eV_per_atom": -1.273, "structure_is_from": "Alexandria"}, {"formula": "CsI", "space_group": "Pm-3m", "share_of_atoms": 0.2, "formation_energy_eV_per_atom": -1.802, "structure_is_from": "the Materials Project"}], "energy_above_that_mixture_meV_per_atom": 76}, "notes_on_the_results": {"notes": ["Through its 6 I, Tl1 shares edges with 3 La, and corners with 6 Tl (Tl–I–Tl 118 to 150°). Through its 6 I, Tl2 shares a face with 1 La, and corners with 6 Tl (Tl–I–Tl 118 to 150°) and 3 La. Through its 6 I, La shares a face with 1 Tl, edges with 3 Tl, and corners with 3 Tl. That count leaves out Cs.", "The formation energy is relative to bcc Cs, hcp Tl, double hcp La and solid I₂.", "No moments survive from a start with parallel spins.", "The band gap is indirect, from Γ to a point near k = (0.2, 0.27, 1.33). The least direct gap lies at Γ. Here k is in the reciprocal axes of the conventional cell."], "on_the_method": {"known_error": "On compounds with a large volume per atom in our tests, it missed measured formation enthalpies by 0.06 eV per atom and volumes by 1.7% on average. Its competing phases and elements may have used any of our builds. Put on one zero, their energies agreed within 0.13 meV per atom in nine of ten, but about one magnetic run in fifty ended in another state."}}, "run_times": {"relaxation_and_ground_state": ["The learned potential PET-MAD, first guess at the structure, which DFT may not use (10 atoms): 12 s on 4 vCPUs (Intel Xeon).", "Our DFT code, r²SCAN+rVV10 single point, 2 runs (10 atoms): 11 s (16 k-points) and 25 s (25 k-points, spin-polarised) on 4 vCPUs (Intel Xeon).", "Our DFT code, r²SCAN+rVV10 relaxation, 2 runs (10 atoms): 6 s (25 k-points, 6 steps) and 9 s (98 k-points, 2 steps) on 16 vCPUs (AMD EPYC).", "Our DFT code, r²SCAN+rVV10 single point with band energies (10 atoms, 25 k-points, bands at 44 k-points): 13 s on 16 vCPUs (Intel Xeon).", "Our DFT code, r²SCAN+rVV10 single point with band energies (10 atoms, 25 k-points, bands at 18 k-points): 21 s on 4 vCPUs (Intel Xeon).", "Our DFT code, r²SCAN+rVV10+SOC single point with band energies, 2 runs (10 atoms, 16 k-points): 12 s (bands at 10 k-points) and 25 s (with a search for the band edges over many further k-points) on 16 vCPUs.", "Together these used 22 vCPU-minutes."]}}